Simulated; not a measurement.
{"formula": "Sc8RhAu2", "space_group": "C2/m", "property": "relaxed structure and formation energy", "method": {"name": "r²SCAN", "program": "our DFT code", "known_error": "On alloys and other crystals with few anions or none in our tests, it missed measured formation enthalpies by 0.05 eV per atom and volumes by 1.5% on average. Its competing phases and elements may have used any of our builds. Put on one zero, their energies agreed within 0.13 meV per atom in nine of ten, but about one magnetic run in fifty ended in another state."}, "notes": ["A learned potential took the relaxation's first steps, and DFT finished it. No distortion of lower symmetry was looked for, except any that an order of spins or orbitals brings, so the crystal may be unstable against one.", "The values with spin–orbit coupling rest on a further run, with no atom moved and the spins started along c. All the others leave it out. In our tests on six compounds, our DFT code and VASP differed by 0.01 eV per atom on average in the coupling's effect on the formation energy.", "The hull is built from a list of measured and predicted phases of these elements, in the same method. Most of those were relaxed by a learned potential and then loosely by DFT, which in a few left the potential's cell as it was.", "In our tests the cohesive energies of 22 transition metals missed by 0.4 eV per atom on average, and a compound carries its elements' errors in proportion.", "The states at the Fermi level are averaged over about 0.1 eV.", "A label such as Sc1 counts that element's sites, in the structure's order.", "The formation energy is relative to hcp Sc (ferromagnetic in r²SCAN, unlike the real metal; the moments lower that metal by about 40 meV per Sc atom), fcc Rh and fcc Au.", "Our list of phases has no other structure of this formula, so none was compared."], "caution": "Some of these results are doubtful; see the notes after them.", "values": {"formation_energy_eV_per_atom": -0.584, "energy_above_hull_meV_per_atom": 13, "cohesive_energy_eV_per_atom": 4.63, "band_gap_eV": 0.0, "states_at_fermi_level_per_eV_per_atom": 0.38, "unenhanced_sommerfeld_coefficient_mJ_per_K2_per_mol_of_atoms": 0.9, "density_g_per_cm3": 6.11, "volume_Å3_per_atom": 21.16, "magnetic_order": "ferromagnetic", "kind_of_order_is_decided_in_this_method": false, "net_moment_μB_per_formula_unit": 0.93, "formation_energy_with_spin_orbit_eV_per_atom": -0.606, "band_gap_with_spin_orbit_eV": 0.0, "states_at_fermi_level_with_spin_orbit_per_eV_per_atom": 0.39, "dimensions_of_bonding": 3, "is_polar": false, "nearest_neighbours_Å": {"Sc–Rh": 2.68, "Sc–Au": 2.7}, "neighbours": {"Sc1": "1 Rh at 2.73 Å, 2 Au at 3.01 Å and 10 Sc at 3.12 to 3.66 Å", "Sc2": "1 Rh at 2.68 Å, 3 Au (1 at 2.71 and 2 at 3.00 Å) and 9 Sc (6 at 3.14 to 3.19 and 3 at 3.58 to 3.62 Å)", "Sc3": "3 Au (1 at 2.70 and 2 at 3.07 Å) and 10 Sc at 3.14 to 3.57 Å", "Sc4": "1 Au at 2.74 Å, 2 Rh at 2.87 Å and 10 Sc at 3.12 to 3.66 Å", "Rh": "8 Sc (2 at 2.68, 2 at 2.73 and 4 at 2.87 Å) [cube]", "Au": "9 Sc at 2.70 to 3.07 Å"}, "lowest_mixture_of_other_formulas": [{"formula": "Sc2Au", "space_group": "Pnma", "share_of_atoms": 0.482, "formation_energy_eV_per_atom": -0.715, "structure_is_from": "the Materials Project"}, {"formula": "Sc50Rh13Au3", "space_group": "Fm-3", "share_of_atoms": 0.462, "formation_energy_eV_per_atom": -0.547, "structure_is_by_analogy": true}, {"formula": "Sc", "share_of_atoms": 0.056}], "energy_above_that_mixture_meV_per_atom": 13}, "structure": {"cell": {"a": 15.999, "b": 4.806, "c": 6.404, "beta": 109.02}, "sites": [["Sc", "4i", 0.0939, 0, 0.4406], ["Sc", "4i", 0.1615, 0, 0.9602], ["Sc", "4i", 0.3036, 0, 0.707], ["Sc", "4i", 0.4745, 0, 0.2155], ["Rh", "2a", 0, 0, 0], ["Au", "4i", 0.3169, 0, 0.2975]], "relaxed_in": "r²SCAN", "before_relaxation": {"source": "a guess, made by putting other elements into a known structure and scaling its cell", "space_group": "C2/m", "cell": {"a": 16.114, "b": 4.811, "c": 6.367, "beta": 108.93}, "sites": [["Sc", "4i", 0.0945, 0, 0.448], ["Sc", "4i", 0.1686, 0, 0.9744], ["Sc", "4i", 0.3049, 0, 0.6915], ["Sc", "4i", 0.47, 0, 0.2118], ["Rh", "2a", 0, 0, 0], ["Au", "4i", 0.3185, 0, 0.293]]}}, "notes_on_the_results": {"notes": ["The magnetic order is undecided, since the lowest states are too close to rank with confidence. DFT often gives a metal weak moments that the real one lacks, so this one's may not be real."]}, "run_times": {"relaxation_and_ground_state": ["The learned potential PET-MAD, first guess at the structure, which DFT may not use (11 atoms): 12 s on 4 vCPUs (AMD EPYC).", "Our DFT code, r²SCAN single point, 2 runs (11 atoms): 18 s (144 k-points, light settings) and 21 s (48 k-points, spin-polarised) on 4 vCPUs (AMD EPYC).", "Our DFT code, r²SCAN single point, 18 runs (spin-polarised): from 12 s (11 atoms, 144 k-points, light settings) to 2.6 min (44 atoms, 50 k-points, light settings) on 16 vCPUs (AMD EPYC), summing to 13 min.", "Our DFT code, r²SCAN relaxation (11 atoms, 200 k-points, spin-polarised, 5 steps): 39 s on 16 vCPUs (AMD EPYC).", "Our DFT code, r²SCAN single point with band energies (11 atoms, 400 k-points, bands at 278 k-points, spin-polarised): 43 s on 16 vCPUs (AMD EPYC).", "Our DFT code, r²SCAN single point with density of states (11 atoms, 100 k-points, 800-point k-mesh for the density of states, spin-polarised): 22 s on 16 vCPUs (AMD EPYC).", "Our DFT code, r²SCAN+SOC single point with density of states (11 atoms, 100 k-points, 800-point k-mesh for the density of states): 95 s on 16 vCPUs (AMD EPYC).", "Together these used 4.5 vCPU-hours."]}}